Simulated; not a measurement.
{"formula": "C8H8O3", "space_group": "Cc", "property": "band gap", "method": {"name": "HSE06, without phonons or spin–orbit coupling, but for the values that name the coupling", "program": "dft", "known_error": "In our tests on crystals of molecules or rare-gas atoms, HSE06's gap was 2 to 4.6 eV narrower than our G₀W₀'s and 3.8 narrower than one measured band gap, though 0.3 above one edge of absorption."}, "notes": ["Coordinates of k are in the reciprocal axes of the conventional cell."], "values": {"band_gap_eV": 4.2, "gap_type": "direct", "valence_top_at": "Γ", "conduction_bottom_at": "Γ", "least_direct_gap_eV": 4.2, "band_gap_with_spin_orbit_eV": 4.2}, "structure": {"cell": {"a": 16.994, "b": 7.012, "c": 5.984, "beta": 105.63}, "sites": [["C", "4a", 0, 0.1687, 0], ["C", "4a", 0.0142, 0.3292, 0.4357], ["C", "4a", 0.0752, 0.1768, 0.1609], ["C", "4a", 0.0833, 0.2556, 0.3809], ["C", "4a", 0.1635, 0.2503, 0.5499], ["C", "4a", 0.2403, 0.3152, 0.9329], ["C", "4a", 0.431, 0.2602, 0.5571], ["C", "4a", 0.4384, 0.1787, 0.7757], ["H", "4a", 0.0201, 0.3916, 0.6048], ["H", "4a", 0.1289, 0.1205, 0.1193], ["H", "4a", 0.2276, 0.3775, 0.0854], ["H", "4a", 0.2578, 0.1661, 0.965], ["H", "4a", 0.2886, 0.3944, 0.885], ["H", "4a", 0.3139, 0.2296, 0.4549], ["H", "4a", 0.3847, 0.1213, 0.8171], ["H", "4a", 0.4929, 0.3933, 0.3299], ["O", "4a", 0.1645, 0.329, 0.7535], ["O", "4a", 0.2244, 0.1762, 0.5134], ["O", "4a", 0.3593, 0.2723, 0.3944]], "relaxed_in": "r²SCAN+rVV10", "starting_structure": "a measured one from the Crystallography Open Database"}, "ground_state": {"method": "r²SCAN+rVV10", "program": "dft", "energy_above_hull_meV_per_atom": 190, "band_gap_eV": 3.43, "magnetic_order": "none"}, "notes_on_the_results": {"notes": ["The valence bands are as high at a point near k = (0.81, 0, −0.22), to within 0.01 eV.", "Spin–orbit coupling doesn't change the gap in r²SCAN on this structure, and so is taken not to change HSE06's.", "The remaining notes are on the crystal's structure and ground state.", "Its volume ends 9% smaller than in the measured structure from which it began. The calculation leaves out thermal and zero-point expansion."]}, "run_times": {"this_property": ["HSE06 single point with band energies (38 atoms, 16 k-points, bands at 4 k-points): 27 s on 16 vCPUs (Intel Xeon).", "r²SCAN single point (38 atoms, 32 k-points): 30 s on 4 vCPUs (Intel Xeon).", "r²SCAN single point (38 atoms, 120 k-points): 16 s on 16 vCPUs (Intel Xeon).", "r²SCAN single point with band energies, 2 runs (38 atoms, 32 k-points): 18 s (bands at 16 k-points) and 19 s (bands at 68 k-points) on 16 vCPUs (Intel Xeon).", "r²SCAN+SOC single point with band energies (38 atoms, 32 k-points, with a search for the band edges over many further k-points): 83 s on 16 vCPUs (Intel Xeon).", "Together these used 45 vCPU-minutes.", "Of these, the runs added for a study of the band edges with spin–orbit coupling (methods run: r²SCAN, r²SCAN+SOC) used 38 vCPU-minutes.", "A calculation may also rest on runs that weren't added for it."]}}